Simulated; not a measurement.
{"formula": "Sr3ScP3", "space_group": "P2_1/c", "property": "point defect", "of": {"defect": "interstitial Sr"}, "method": {"name": "r²SCAN+rVV10 supercell at one k-point, searched from several starting structures in PBEsol, corrected for its size, and set against HSE06's band edges", "program": "VASP 6.6.1, with our DFT code for the band edges and the permittivity, and pydefect 0.10.1 for the correction"}, "notes": ["Charges from +2 to 0 were calculated, in a supercell of 56 atoms whose images lie 11.6 Å apart. There, at one mean-value k-point, away from Γ, VASP relaxed six defect structures with PBEsol, and then, with r²SCAN+rVV10, the best at each charge that the defect held. A relaxation stops, often at its first step in the second functional, once it is predicted to gain under 4 meV more in the first or 8 meV in the second, and that gain is counted. One that runs out of steps may have up to 50 meV left. The size correction (after Kumagai and Oba) uses a static permittivity of 13.9 to 14.9 by axis.", "Only its likeliest places were calculated, so a lower one may have been missed. Only the nearest neighbours are listed, so longer bonds may be left out.", "The remaining notes are on the crystal's structure and ground state.", "The gap in r²SCAN+rVV10 is typically 20 to 30% too narrow, by our tests."], "caution": "Some of these results are doubtful; see the notes after them.", "structure": {"cell": {"a": 8.717, "b": 7.664, "c": 12.157, "beta": 96.72}, "sites": [["Sr", "4e", 0.0901, 0.1666, 0.1269], ["Sr", "4e", 0.3125, 0.7356, 0.79], ["Sr", "4e", 0.4008, 0.2336, 0.9201], ["Sc", "4e", 0.1716, 0.5882, 0.0486], ["P", "4e", 0.0842, 0.0584, 0.3644], ["P", "4e", 0.2584, 0.6068, 0.5131], ["P", "4e", 0.3805, 0.0766, 0.6636]], "relaxed_in": "r²SCAN+rVV10", "starting_structure": "a calculated one from the Alexandria database"}, "values": {"host_band_gap_eV": 2.35, "stable_charges": [2, 1, 0], "further_charges_may_be_stable": true, "transition_levels": [{"charges": "+2/+1", "above_valence_band_eV": 1.73, "below_conduction_band_eV": 0.62, "kind": "electron localised at the defect"}, {"charges": "+1/0", "above_valence_band_eV": null, "below_conduction_band_eV": null}], "formation_energy_with_fermi_level_at_valence_band_top_eV": {"+2": -2.35, "+1": -0.62, "0": null}, "formation_energy_with_fermi_level_in_mid_gap_eV": 0.0, "growth_for_these_energies": {"favours_the_defect": "most", "chemical_potentials_from_elements_at_0_K_eV": {"Sr": -0.41}, "in_equilibrium_with": ["the phases into which the crystal would decompose, in its place", "solid Sr₃P₂ from the Materials Project", "solid Sr₅P₃ (structure by analogy)"]}, "opposite_growth": {"chemical_potentials_from_elements_at_0_K_eV": {"Sr": -0.99}, "in_equilibrium_with": ["the phases into which the crystal would decompose, in its place", "solid Sr₃P₂ from the Materials Project", "solid Sr₅P₄ (structure by analogy)"], "adds_to_formation_energy_eV": 0.59}, "unpaired_electrons": {"+2": 0, "+1": 1}, "capture_of_a_carrier": {"charge_before": 1, "captures": "hole", "zero_phonon_line_eV": 1.73, "relaxation_energy_eV": 0.22, "mean_phonon_energy_meV": 31, "huang_rhys_factor": 6.9, "classical_barrier_to_nonradiative_capture_eV": 2.62, "emission_peak_if_radiative_eV": 1.51, "emission_width_at_300_K_eV": 0.26}}, "ground_state": {"method": "r²SCAN+rVV10", "program": "our DFT code", "energy_above_hull_meV_per_atom": 33, "magnetic_order": "none"}, "notes_on_the_results": {"notes": ["Aligned by the mean electrostatic potential, HSE06's valence-band top lies 0.25 eV below r²SCAN+rVV10's, and its conduction-band bottom 0.22 eV above r²SCAN+rVV10's, whose gap is 1.89 eV with the supercell's settings. Unless it is said below, a deep level stays put while those edges move, so its depth changes by that edge's shift.", "At the level (+2/+1) the electron is localised on and around one Sc (one with 4 P neighbours). Its energy is taken from the orbital that it fills, in the distorted cell with that orbital empty, since r²SCAN would spread it out, and moves with the conduction-band bottom from r²SCAN to HSE06. The level (+1/0) isn't given: a further electron may well be held like the one before it, but this method can't show how deeply. It isn't known whether the defect can turn negative.", "At a charge of +2, it has 5 P at 2.86 to 3.45 Å and 3 Sr at 3.16 to 3.48 Å. At a charge of +1 the defect has the localised electron. 38% of its orbital is on one Sc, with 35% on another Sc nearby. The first Sc's 4 bonds to P, of 2.50 to 2.63 Å, lengthen by 0.02 Å.", "These energies put the crystal 13 meV per atom above its competing phases of other formulas, which is within the functional's error, so it is taken as level with them, which narrows the chemical potentials' range or fixes them. From its element at 0 K, whatever else that would form, it costs 0.41 eV less.", "At a charge of +1 the defect can capture a hole from the valence-band top, which frees 1.73 eV. The atoms then move, by 1.7 amu^½ Å in mass-weighted distance, and give 0.22 eV to phonons, so the emission peaks at 1.51 eV. Of that relaxation, 0.11 eV is the correction for the cell's size, mostly for the ions' polarisation beyond it. The motion and its forces are only those within the cell. By the forces that set off that motion, the phonons' mean energy is 31 meV, and so the Huang–Rhys factor is 6.9. That makes the band 0.19 eV wide at half its height in the cold, and 0.26 eV at 300 K. The two states' parabolas cross 2.6 eV up, which is the classical barrier to capture without light. Any error in HSE06's gap passes into these energies. Stiff modes rule the phonons' mean energy, so the Huang–Rhys factor is a lower bound. In our tests in GaN, this method's emission peaks were 0.15 to 0.9 eV too low.", "These further numbers aren't settled. By r²SCAN+rVV10's own states, at +2, +1 and 0, without the trapped one, (+1/0) lies 0.23 eV inside the conduction band. A carrier in a wide orbital is counted from its band edge there, and moves with it from r²SCAN to HSE06. The energy of so spread an electron depends on the cell. At its one k-point, the perfect crystal's lowest empty level lies 0.07 eV above the conduction-band bottom.", "These numbers aren't settled, and are only for information. With the Fermi level at the valence-band top, the formation energy came out at 1.61 eV or less at a charge of 0. A bound isn't a run's energy, but that of the next charge with a weakly bound carrier added.", "With the Fermi level less than 1.17 eV above the valence-band top its energy is below zero, so it would form until it had pushed the Fermi level back.", "The remaining notes are on the crystal's structure and ground state.", "The crystal lies 33 meV per atom above another structure of this formula, one built by analogy with a form of Sr₃InP₃, in space group Pnma."], "on_the_method": {"known_error": "This sort of defect wasn't checked systematically, but donors' levels deeper than 0.1 eV were 0.4 eV from measured ones on average, and anion vacancies' 0.6 eV; formation energies were 0.5 eV off for Schottky and Frenkel pairs, nearly all in halides, and a like calculation of neutral oxygen vacancies was 0.8 eV off."}}, "run_times": {"this_property": ["Our DFT code, r²SCAN single point (28 atoms, 18 k-points): 25 s on 4 vCPUs (Intel Xeon).", "Our DFT code, r²SCAN single point (28 atoms, 48 k-points): 15 s on 16 vCPUs (AMD EPYC).", "Our DFT code, r²SCAN single point with band energies, 4 runs (28 atoms): from 14 s (18 k-points, bands at 24 k-points) to 28 s (18 k-points, bands at 58 k-points) on 16 vCPUs, summing to 77 s.", "Our DFT code, HSE06 single point with band energies (28 atoms, 12 k-points, bands at 3 k-points): 4.4 min on 32 vCPUs (Intel Xeon).", "Our DFT code, r²SCAN DFPT Γ-point phonons, permittivity and Born charges with their ground state (28 atoms, 18 k-points, further k-points of its own for the field's response): 5.0 min on 16 vCPUs (Intel Xeon).", "pydefect, finite-size charge corrections, 12 runs: 1 to 5 s each on 4 vCPUs (AMD EPYC), summing to 32 s.", "Its runs, timed or not, include those on the perfect crystal, and any on an element, but not those behind its hull of competing phases."]}}